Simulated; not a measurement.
{"formula": "CuPd2F11", "space_group": "Ibam", "property": "one free layer's structure and bands, and the energy to peel it off the crystal", "method": {"name": "r²SCAN+rVV10, with HSE06 for the gap that is marked so", "program": "dft", "known_error": "Layers with moments or a Hubbard U are all but untested against measurement, and in our tests of r²SCAN+rVV10 on others its exfoliation energies lay within the wide scatter of measurements for three crystals and 35% under the one measurement for a fourth, the gaps of 11 monolayers were on average a fifth narrower than tunnelling spectra give on a substrate (which itself narrows them), and the ionisation energies of three dichalcogenides were within 0.15 eV of the usual values on a substrate, so that with the narrow gaps their affinities came out 0.4 to 0.6 eV too large, while wide-gap BN's ionisation energy was 1.5 eV too small. Those tests were all without HSE06."}, "notes": ["The layer's values leave out spin–orbit coupling.", "The free layer keeps the order of spins that it has within the crystal, and no other was tried.", "Without a Hubbard U, r²SCAN can turn an insulating oxide or halide with moments into a metal, so the real layer may have a much wider gap.", "The shortest contact between the crystal's layers is F–F.", "The layer was relaxed with about 14 Å of vacuum between its images, keeping its symmetry, and wasn't tested for distortions or unstable vibrations. Its cell is converged to about 0.3% by its stress, with any steps made between relaxations in fixed cells.", "The space group and the ground state are the bulk crystal's, as are the sizes of the errors in the later notes, though their warnings about the method hold for the layer too.", "The remaining notes are on the crystal's structure and ground state.", "Without a U, r²SCAN+rVV10 can turn an insulating oxide or halide with moments into a metal.", "r²SCAN+rVV10 can give a metal moments that are too large, or that the real one lacks, and can choose the wrong order."], "caution": "Some of these results are doubtful; see the notes after them.", "structure": {"free_layer": {"layer_group_in_its_standard_setting": "pmaa", "cell": {"a": 7.351, "b": 10.461, "gamma": 90.0}, "columns": ["element", "x", "y", "height_Å", "moment_within_its_sphere_μB"], "atoms": [["Cu", 0.0, 0.25, 0.0, 0.43], ["Cu", 0.0, 0.75, 0.0, 0.43], ["Pd", 0.2722, 0.0, -1.052, -0.11], ["Pd", 0.7278, 0.5, -1.052, -0.11], ["Pd", 0.2722, 0.5, 1.052, -0.11], ["Pd", 0.7278, 0.0, 1.052, -0.11], ["F", 0.3655, 0.1284, -2.106, -0.04], ["F", 0.3655, 0.8716, -2.106, -0.04], ["F", 0.6345, 0.3716, -2.106, -0.04], ["F", 0.6345, 0.6284, -2.106, -0.04], ["F", 0.056, 0.0, -1.985, -0.03], ["F", 0.944, 0.5, -1.985, -0.03], ["F", 0.1782, 0.3692, -0.202, 0.02], ["F", 0.1782, 0.6308, -0.202, 0.02], ["F", 0.8218, 0.1308, -0.202, 0.02], ["F", 0.8218, 0.8692, -0.202, 0.02], ["F", 0.5, 0.0, 0.0, -0.01], ["F", 0.5, 0.5, 0.0, -0.01], ["F", 0.1782, 0.1308, 0.202, 0.02], ["F", 0.1782, 0.8692, 0.202, 0.02], ["F", 0.8218, 0.3692, 0.202, 0.02], ["F", 0.8218, 0.6308, 0.202, 0.02], ["F", 0.056, 0.5, 1.985, -0.03], ["F", 0.944, 0.0, 1.985, -0.03], ["F", 0.3655, 0.3716, 2.106, -0.04], ["F", 0.3655, 0.6284, 2.106, -0.04], ["F", 0.6345, 0.1284, 2.106, -0.04], ["F", 0.6345, 0.8716, 2.106, -0.04]], "relaxed_in": "r²SCAN+rVV10"}, "bulk_crystal": {"cell": {"a": 7.634, "b": 10.672, "c": 10.271}, "sites": [["Cu", "4a", 0, 0, 0.25], ["Pd", "8j", 0.2276, 0.4104, 0], ["F", "4d", 0.5, 0, 0], ["F", "8j", 0.0614, 0.8274, 0], ["F", "16k", 0.1459, 0.3102, 0.1335], ["F", "16k", 0.178, 0.0261, 0.1309]], "relaxed_in": "r²SCAN+rVV10", "starting_structure": "a calculated one from the Alexandria database"}}, "values": {"exfoliation_energy_meV_per_Å2": 9.3, "exfoliation_energy_meV_per_atom": 26, "layer_band_gap_eV": 0.11, "layer_gap_is_direct": true, "layer_valence_top_at": "Γ", "layer_conduction_bottom_at": "Γ", "layer_band_gap_hse06_eV": 0.42, "layer_ionisation_energy_eV": 9.75, "layer_electron_affinity_eV": 9.64, "layer_magnetic_order": "ferrimagnetic", "layer_net_moment_μB_per_formula_unit": 0.0, "layer_thickness_between_outermost_nuclei_Å": 4.21, "layer_strain_when_freed_percent": {"least": -3.7, "greatest": 1.8}, "layer_spacing_in_the_crystal_Å": 5.34, "shortest_contact_between_layers_Å": 2.56}, "ground_state": {"method": "r²SCAN+rVV10", "program": "dft", "energy_above_hull_meV_per_atom": 137, "magnetic_order": "ferrimagnetic"}, "notes_on_the_results": {"notes": ["Where the edges lie is less sure than the gap, since other valleys may come close.", "In HSE06, by the DFT code, at the same positions and without spin–orbit coupling, the layer's gap is 0.42 eV. The crystal's gap in HSE06 is zero.", "The remaining notes are on the crystal's structure and ground state.", "The ground state's Fermi level lies about 0.1 eV below a gap of about 1.2 eV, with 2 holes between them for every 28 atoms."]}, "run_times": {"this_property": ["r²SCAN+rVV10 single point, 10 runs (28 atoms, spin-polarised): from 55 s (48 k-points, cell with vacuum) to 6.1 min (624 k-points) on 16 vCPUs, summing to 38 min.", "r²SCAN+rVV10 relaxation in a fixed cell, 5 runs (28 atoms, 48 k-points, spin-polarised, cell with vacuum): from 58 s (4 steps) to 4.1 min (6 steps) on 16 vCPUs, summing to 8.4 min.", "r²SCAN+rVV10 single point with band energies, 2 runs (28 atoms, 15 k-points, spin-polarised, cell with vacuum): 1.7 min (bands at 64 k-points) and 2.4 min (bands at 21 k-points) on 16 vCPUs.", "HSE06 single point with band energies, 5 runs (28 atoms, spin-polarised): from 72 s (45 k-points, bands at 12 k-points) to 2.3 min (4 k-points, bands at 5 k-points, cell with vacuum) on 32 vCPUs, summing to 8.8 min.", "PBEsol+U single point, 4 runs (28 atoms, spin-polarised): from 17 s (2×2×2 k-mesh) to 28 s (4 k-points, cell with vacuum) on 4 vCPUs (AMD EPYC), summing to 87 s.", "PBEsol+U search for the lowest filling of the orbitals, 2 runs (28 atoms, spin-polarised, light settings): 34 s (4 k-points, cell with vacuum) and 5.5 min (2×2×2 k-mesh) on 4 vCPUs (AMD EPYC).", "Together these used 19 vCPU-hours."]}}